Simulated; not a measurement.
{"formula": "Bi2MgMnO6", "space_group": "P2_1/c", "property": "magnetic ground state among collinear orders", "method": {"name": "r²SCAN+U (U = 1.7 eV on Mn)", "program": "dft", "known_error": "On oxides and halides with a U in our tests, it told rightly whether a magnet has a net moment or is an antiferromagnet in 158 of 184, missed measured ordered moments by 0.3 μB on average, and gave an order to 10 of 11 that really have none. Its competing phases and elements may have used any of our builds. Put on one zero, their energies agreed within 0.13 meV per atom in nine of ten, but about one magnetic run in fifty ended in another state."}, "notes": ["The moments are spins alone, and a site's is that within a sphere whose radius is about 0.4 of its atom's shortest bond.", "The values with spin–orbit coupling rest on a further run, with no atom moved and the spins started along c. All the others leave it out.", "In our tests on oxides, the gap in r²SCAN with a U missed measured ones by 0.5 eV on average, and was about as often too wide as too narrow."], "caution": "Some of these results are doubtful; see the notes after them.", "values": {"magnetic_order": "antiferromagnetic", "kind_of_order_is_decided_in_this_method": true, "net_moment_μB_per_formula_unit": 0.0, "site_moments_μB": {"Mn": [2.6, -2.6]}, "with_spin_orbit": {"sizes_of_spin_moments_μB": {"Mn": 2.59}}, "without_it_on_the_same_k_points": {"sizes_of_spin_moments_μB": {"Mn": 2.6}}, "list_of_orders": [{"order": "the ground state's order (spins opposed in none of the Mn–Mn pairs at 5.36 Å, all at 5.48 Å and none at 5.63 Å)", "energy_meV_per_magnetic_atom": -4.0}, {"order": "spins opposed in none of the Mn–Mn pairs at 5.36 Å, half at 5.48 Å and all at 5.63 Å", "energy_meV_per_magnetic_atom": -2.8}, {"order": "spins opposed in none of the Mn–Mn pairs at 5.36 Å, half at 5.48 Å and none at 5.63 Å", "energy_meV_per_magnetic_atom": -2.1}, {"order": "spins opposed in all of the Mn–Mn pairs at 5.36 Å, half at 5.48 Å and none at 5.63 Å", "energy_meV_per_magnetic_atom": -1.4}, {"order": "parallel spins", "energy_meV_per_magnetic_atom": 0}]}, "structure": {"cell": {"a": 5.365, "b": 5.633, "c": 9.407, "beta": 124.82}, "sites": [["Bi", "4e", 0.2332, 0.0549, 0.7406], ["Mg", "2a", 0, 0, 0], ["Mn", "2d", 0.5, 0, 0.5], ["O", "4e", 0.1726, 0.1884, 0.4667], ["O", "4e", 0.2567, 0.7225, 0.4515], ["O", "4e", 0.3444, 0.0298, 0.2605]], "relaxed_in": "r²SCAN+U (U = 1.7 eV on Mn)", "starting_structure": "a calculated one from the Alexandria database"}, "ground_state": {"method": "r²SCAN+U", "program": "dft", "energy_above_hull_meV_per_atom": 18}, "notes_on_the_results": {"notes": ["By their coarse meshes of k-points, the list's energies can be several meV off.", "Spins are parallel out to 5.36 Å, and opposed in all of the Mn–Mn pairs at 5.48 Å and in none at 5.63 Å. The spins form alternating (001) layers, 3.9 Å apart.", "This is the lowest state found from nine collinear starts. The list's distances and energies, per Mn, are from rougher runs with fewer k-points, on the structure relaxed from parallel spins. With the full k-points, and relaxed only where that promised a gain, this state lies 4.0 meV per Mn below parallel spins. Relaxing this order promised next to no gain, so its structure is the one to which the parallel start relaxed. The list leaves out further states, from −1.2 up."]}}